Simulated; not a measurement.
{"series": "Knocking Cl, kicked with any ligands of its own, off a rearranged form of bare monoclinic HfO₂(001), along the normal, after a modification (1 in the cell, or 0.9 per nm²)", "what_changes": "the modifier, and with it the site", "about": "These values are gathered from the members' own records, and the series may have further members that aren't given here. A pair of members is compared in the methods that have both. The methods disagree on it if two put it in opposite orders, each by more than any stated margin, and it's otherwise too close to tell if one is within that margin. Signs are counted likewise. A percentage is null where the mean size is within the margin. Agreement between methods doesn't show that they're right.", "quantities": [{"quantity": "the least kick that takes it off, in eV", "methods_and_checks": ["Molecular dynamics in r²SCAN in VASP, on few k-points, with each threshold found to within 3%. Where surfaces are compared, each has one site, chosen for its few bonds to the host, and beside a foreign atom if any is. It needn't be the easiest site. A group's atoms all get the same velocity, and the threshold for a recoil of just one of them could be quite different. A sample was searched again in other functionals. Three thresholds in r²SCAN were checked against electron-beam damage. A threshold's largest part is the energy to free an atom, which was checked by 24 elements' cohesive energies, without zero-point or spin–orbit terms. In r²SCAN those are a mean of 0.36 eV (6%) off, and the differences between elements 0.51 eV (25%), of which 94% have the right sign. The three thresholds meet the marks that were set beforehand, and those differences miss theirs, of 20%. Neither check has a surface of this sort, so it's unchecked."], "members": [{"member": "O replaced by 2 Cl: Cl from atom 96, with 1 bond to Hf", "note": "Its own record lists doubts.", "r²SCAN": 6.52}, {"member": "added HCl: Cl from atom 96, with 2 bonds to Hf", "note": "Its own record lists doubts.", "r²SCAN": 6.87}]}, {"quantity": "the frozen removal energy, in eV", "methods_and_checks": ["In VASP, on few k-points. The energy to take the kicked atoms far away with every atom frozen, theirs and the slab's, as single points on the r²SCAN structure. The slab and the free atoms are each neutral, and each the lowest that a few starting spins led to. The other methods start from r²SCAN's electronic states, and only rVV10 has long-range dispersion. Nothing relaxes, so it's more than a desorption energy. It can't be measured."], "members": [{"member": "O replaced by 2 Cl: Cl from atom 96, with 1 bond to Hf", "note": "Its own record lists doubts.", "r²SCAN": 5.63, "r²SCAN+rVV10": 5.75, "PBEsol": 5.72, "RPBE": 5.17, "HSE06": 5.53}, {"member": "added HCl: Cl from atom 96, with 2 bonds to Hf", "note": "Its own record lists doubts.", "r²SCAN": 5.91, "r²SCAN+rVV10": 6.06, "PBEsol": 5.97, "RPBE": 5.3, "HSE06": 5.78}], "agreement": {"margin": 0.1, "all methods": {"on_each_member's_sign": {"agree": 2, "disagree": 0}, "on_each_pair's_order": {"agree": 1, "disagree": 0}}, "r²SCAN+rVV10 against r²SCAN": {"on_each_member's_sign": {"agree": 2, "disagree": 0}, "on_each_pair's_order": {"agree": 1, "disagree": 0}, "mean_difference": 0.135, "mean_absolute_difference_as_percent_of_the_mean_size": 2.3, "mean_absolute_difference_in_changes_between_members_as_percent_of_their_mean_size": 10.7}, "PBEsol against r²SCAN": {"on_each_member's_sign": {"agree": 2, "disagree": 0}, "on_each_pair's_order": {"agree": 1, "disagree": 0}, "mean_difference": 0.075, "mean_absolute_difference_as_percent_of_the_mean_size": 1.3, "mean_absolute_difference_in_changes_between_members_as_percent_of_their_mean_size": 10.7}, "RPBE against r²SCAN": {"on_each_member's_sign": {"agree": 2, "disagree": 0}, "on_each_pair's_order": {"agree": 1, "disagree": 0}, "mean_difference": -0.535, "mean_absolute_difference_as_percent_of_the_mean_size": 9.3, "mean_absolute_difference_in_changes_between_members_as_percent_of_their_mean_size": 53.6}, "HSE06 against r²SCAN": {"on_each_member's_sign": {"agree": 2, "disagree": 0}, "on_each_pair's_order": {"agree": 1, "disagree": 0}, "mean_difference": -0.115, "mean_absolute_difference_as_percent_of_the_mean_size": 2.0, "mean_absolute_difference_in_changes_between_members_as_percent_of_their_mean_size": 10.7}}}]}